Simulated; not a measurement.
{"formula": "RbSb2Br7", "space_group": "P-1", "property": "electric field gradients and quadrupole couplings", "method": {"name": "r²SCAN+rVV10", "program": "dft", "known_error": "In our tests on 74 crystals, 83 quadrupole couplings of various elements lay typically 10% from the measured ones, and within 25% four times in five, though small ones can be far off."}, "notes": ["The gradients are for atoms at rest. Vzz is the tensor's principal value of largest size. A coupling is the size of eQVzz/h, for the isotope's tabulated quadrupole moment Q (Stone, IAEA, INDC(NDS)-0833, 2021). A site's number counts its element's sites in the structure's order.", "Spin–orbit coupling is left out, which can move the gradients at and beside Sb. In our tests it moved some heavy elements' by next to nothing, and Bi's in Bi₂Se₃ by over half.", "The remaining notes are on the crystal's structure and ground state.", "The gap of a halide in r²SCAN+rVV10 is typically 25 to 35% too narrow, by our tests.", "With spin–orbit coupling a gap in r²SCAN+rVV10 is usually too narrow, so it needn't be nearer the real one than the gap without."], "caution": "Some of these results are doubtful; see the notes after them.", "structure": {"cell": {"a": 7.464, "b": 9.384, "c": 10.273, "alpha": 78.05, "beta": 85.48, "gamma": 76.94}, "sites": [["Rb", "2i", 0.1025, 0.153, 0.1916], ["Sb", "2i", 0.1868, 0.2894, 0.5708], ["Sb", "2i", 0.3666, 0.6533, 0.1171], ["Br", "2i", 0.0072, 0.7983, 0.1458], ["Br", "2i", 0.1244, 0.645, 0.5567], ["Br", "2i", 0.2302, 0.0139, 0.5592], ["Br", "2i", 0.2518, 0.4849, 0.9378], ["Br", "2i", 0.3778, 0.342, 0.349], ["Br", "2i", 0.3942, 0.8601, 0.9173], ["Br", "2i", 0.4506, 0.8167, 0.2835]], "relaxed_in": "r²SCAN+rVV10", "starting_structure": "a guess, made by putting other elements into another crystal's structure, and relaxing or resizing it with learned potentials"}, "values": {"sites": {"Rb": {"Vzz_1e21_V_per_m2": -0.64, "asymmetry": 0.91, "isotope": "87Rb", "quadrupole_coupling_size_MHz": 2.08, "highest_NQR_line_MHz": 1.18}, "Sb1": {"Vzz_1e21_V_per_m2": -15.4, "asymmetry": 0.21, "isotope": "121Sb", "quadrupole_coupling_size_MHz": 203, "highest_NQR_line_MHz": 60.3}, "Sb2": {"Vzz_1e21_V_per_m2": -14.2, "asymmetry": 0.15, "isotope": "121Sb", "quadrupole_coupling_size_MHz": 186, "highest_NQR_line_MHz": 55.5}, "Br1": {"Vzz_1e21_V_per_m2": 25.9, "asymmetry": 0.46, "Vzz_axis": "towards a neighbouring Sb", "isotope": "79Br", "quadrupole_coupling_size_MHz": 193, "highest_NQR_line_MHz": 100}, "Br2": {"Vzz_1e21_V_per_m2": 32.6, "asymmetry": 0.36, "Vzz_axis": "towards a neighbouring Sb", "isotope": "79Br", "quadrupole_coupling_size_MHz": 244, "highest_NQR_line_MHz": 125}, "Br3": {"Vzz_1e21_V_per_m2": 43.3, "asymmetry": 0.1, "Vzz_axis": "towards a neighbouring Sb", "isotope": "79Br", "quadrupole_coupling_size_MHz": 323, "highest_NQR_line_MHz": 162}, "Br4": {"Vzz_1e21_V_per_m2": -19.6, "asymmetry": 0.2, "Vzz_axis": "at 89° to its shortest bond (to Sb)", "isotope": "79Br", "quadrupole_coupling_size_MHz": 146, "highest_NQR_line_MHz": 73.6}, "Br5": {"Vzz_1e21_V_per_m2": 39.2, "asymmetry": 0.04, "Vzz_axis": "towards a neighbouring Sb", "isotope": "79Br", "quadrupole_coupling_size_MHz": 293, "highest_NQR_line_MHz": 146}, "Br6": {"Vzz_1e21_V_per_m2": 45.5, "asymmetry": 0.08, "Vzz_axis": "towards a neighbouring Sb", "isotope": "79Br", "quadrupole_coupling_size_MHz": 339, "highest_NQR_line_MHz": 170}, "Br7": {"Vzz_1e21_V_per_m2": 28.3, "asymmetry": 0.68, "Vzz_axis": "towards a neighbouring Sb", "isotope": "79Br", "quadrupole_coupling_size_MHz": 211, "highest_NQR_line_MHz": 114}}}, "ground_state": {"method": "r²SCAN+rVV10", "program": "dft", "energy_above_hull_meV_per_atom": 0, "magnetic_order": "none"}, "notes_on_the_results": {"notes": ["By Löwdin's projections, Br3's p orbital along the axis of Vzz holds 1.49 electrons, and the two across it 1.93 each on average; Br5's p orbital along the axis of Vzz holds 1.53 electrons, and the two across it 1.92 each on average; Br6's p orbital along the axis of Vzz holds 1.47 electrons, and the two across it 1.93 each on average. These counts move charge from anions to cations, so they compare only between sites with like neighbours, and to about 0.03 electron. In our tests such counts followed large changes of a gradient, but not always those of about 10%.", "Where the asymmetry is near 1, Vzz's sign and axis say little."]}, "run_times": {"this_property": ["r²SCAN+rVV10 single point with electric field gradients (20 atoms, 60 k-points): 12 s on 16 vCPUs (AMD EPYC).", "r²SCAN+rVV10 single point (20 atoms, 60 k-points): 35 s on 16 vCPUs (Intel Xeon).", "Together these used 13 vCPU-minutes."]}}